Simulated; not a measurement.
{"formula": "SiO2", "space_group": "P6_3/mmc", "property": "Seebeck coefficient against doping and temperature", "of": {"carriers": "electrons"}, "method": {"name": "Boltzmann equation at a constant relaxation time, on r²SCAN's bands with spin–orbit coupling", "program": "The DFT code and BoltzTraP2 26.3.1", "known_error": "In our only tests with gaps over 1 eV in r²SCAN, on three oxides and TiCoSb, whose gaps reach 2.2 eV, it fell short of all 14 measured coefficients, typically by a third. Our checks add no k-points between the lines that a note describes, so a value can occasionally be off by several times what they show, above all where many bands cross near an edge, as in a supercell."}, "notes": ["Each mass is that of one parabolic band with as many electrons and the same conductivity or Seebeck coefficient.", "The values without an axis are for grains of all orientations side by side.", "While one sign of carrier conducts, the coefficient depends on how the relaxation time changes with energy, and not on its length. The second set of values has scattering in proportion to the density of states, which in doped crystals missed measurements by more, nearly always falling short, and sometimes had the wrong sign.", "The highest power factor is sought among the dopings of 10¹⁷ to 10²¹ per cm³ that give the coefficient the carriers' own sign, and leave the Fermi level within 0.5 eV of the gap.", "Doping only moves the Fermi level in the static crystal's bands, which is crude at 10²¹ per cm³. Phonon drag and polarons are left out, and whether the crystal can be so doped or so heated isn't calculated.", "The remaining notes are on the crystal's structure and ground state.", "The gap in r²SCAN is typically 20 to 30% too narrow, by our tests."], "caution": "Some of these results are doubtful; see the notes after them.", "structure": {"cell": {"a": 5.234, "c": 8.541}, "sites": [["Si", "4f", "1/3", "2/3", 0.0624], ["O", "2c", "1/3", "2/3", 0.25], ["O", "6g", 0.5, 0, 0]], "relaxed_in": "r²SCAN", "starting_structure": "a calculated one from the Materials Project"}, "values": {"net_doping_per_cm3": [1e+18, 1e+19, 1e+20, 1e+21], "seebeck_coefficient_microvolt_per_K": {"300 K": [-430, -238, -83, null], "600 K": [-520, -324, -144, null], "900 K": [-573, -376, -187, null]}, "seebeck_coefficient_with_scattering_by_density_of_states_microvolt_per_K": {"300 K": [-383, -195, -59, null], "600 K": [-475, -280, -109, null], "900 K": [-527, -330, -147, null]}, "seebeck_coefficient_by_axis_microvolt_per_K": {"a": {"300 K": [-429, -238, -83, null], "600 K": [-521, -325, -144, null], "900 K": [-573, -376, -187, null]}, "c": {"300 K": [-430, -237, -82, null], "600 K": [-520, -323, -143, null], "900 K": [-572, -375, -187, null]}}, "conductivity_over_relaxation_time_1e18_per_ohm_m_s": {"300 K": [0.046, 0.45, 4.5, null], "600 K": [0.045, 0.45, 4.5, null], "900 K": [0.045, 0.44, 4.4, null]}, "conductivity_over_relaxation_time_by_axis_1e18_per_ohm_m_s": {"a": {"300 K": [0.045, 0.45, 4.5, null], "600 K": [0.045, 0.45, 4.5, null], "900 K": [0.045, 0.45, 4.4, null]}, "c": {"300 K": [0.046, 0.46, 4.5, null], "600 K": [0.045, 0.45, 4.4, null], "900 K": [0.044, 0.44, 4.4, null]}}, "fermi_level_above_the_conduction_band_bottom_eV": {"300 K": [-0.06, 0.0, 0.12, null], "600 K": [-0.18, -0.06, 0.11, null], "900 K": [-0.32, -0.14, 0.08, null]}, "conductivity_mass_in_electron_masses": {"300 K": [0.62, 0.62, 0.63, null], "600 K": [0.63, 0.63, 0.63, null], "900 K": [0.63, 0.63, 0.64, null]}, "seebeck_mass_in_electron_masses": {"300 K": [0.61, 0.61, 0.62, null], "600 K": [0.62, 0.62, 0.62, null], "900 K": [0.62, 0.62, 0.62, null]}, "highest_power_factor_over_relaxation_time_1e10_W_per_m_K2_s": {"300 K": 3.3, "600 K": 9.2, "900 K": 17}, "doping_at_that_power_factor_per_cm3": {"300 K": 5e+19, "600 K": 1e+20, "900 K": 2e+20}, "seebeck_coefficient_at_that_power_factor_microvolt_per_K": {"300 K": -124, "600 K": -136, "900 K": -135}, "gap_of_these_bands_eV": 6.05}, "ground_state": {"method": "r²SCAN", "program": "dft", "energy_above_hull_meV_per_atom": 24, "magnetic_order": "none"}, "notes_on_the_results": {"notes": ["The bands have a gap of 6.05 eV, against a gap of 6.06 eV without spin–orbit coupling.", "Within 0.3 eV of their bottom, the conduction bands have minima at Γ (one valley).", "The sums count the calculated bands' states within 1.2 eV of the band edges, with BoltzTraP2's limit on the Fermi function's argument (fd._FD_XMAX) set to 60. For the second set, our script finds the mean squared velocity at each energy in bins of 0.005 meV, on up to eight randomly shifted k-meshes.", "BoltzTraP2 interpolated the bands from 209 k-points that symmetry leaves distinct, and misses further points near the edges by about 1 meV. The crystal's lattice planes lie up to 8.5 Å apart, so each k-point near a band edge was put on a line of 20 across the zone, at right angles to those planes. As a check, the sums were repeated with lines of half as many, and with a Fourier series that is smoother from one line to the next, each time with other random shifts. That changes the given tables of Seebeck coefficients and conductivities by 5% or less, with a coefficient's size taken as at least 86 μV/K and at most 500.", "A null Seebeck coefficient at one doping is where the Fermi level would lie over 0.5 eV beyond the gap, which wasn't calculated.", "The remaining notes are on the crystal's structure and ground state.", "The crystal lies 24 meV per atom above another structure of this formula, a measured one (COD 9005017) in space group P3_221."]}, "run_times": {"this_property": ["r²SCAN+SOC single point with band energies, 2 runs (12 atoms, 75 k-points): 7 s (bands at 24 k-points) and 8 s (bands at 61 k-points) on 16 vCPUs (AMD EPYC).", "r²SCAN+SOC single point with band energies (12 atoms, 75 k-points, bands at 158 k-points): 59 s on 4 vCPUs (Intel Xeon).", "BoltzTraP2, band interpolation and Boltzmann transport, 3 runs (12 atoms, 8 bands): from 13 s (209 irreducible k-points) to 15 s (114 irreducible k-points) on 4 vCPUs (AMD EPYC), summing to 42 s.", "BoltzTraP2, band interpolation and search for valleys (12 atoms, 8 bands, 57 irreducible k-points): 3 s on 4 vCPUs (Intel Xeon).", "Together these used 11 vCPU-minutes."]}}